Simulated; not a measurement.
{"series": "The resistivity of P between the sites in conductors for wiring (those whose own defects typically add over 60 µΩ·cm per at.%)", "what_changes": "the conductor, and the site in a compound", "about": "These values are gathered from the members' own records, and the series may have further members that aren't given here. A pair of members is compared in the methods that have both. The methods disagree on it if two put it in opposite orders, each by more than any stated margin, and it's otherwise too close to tell if one is within that margin. Signs are counted likewise. A percentage is null where the mean size is within the margin. Agreement between methods doesn't show that they're right.", "quantities": [{"quantity": "the added resistivity in the dilute limit, in µΩ·cm per at.%, as a mean over directions", "methods_and_checks": ["The cold residual resistivity of a lone relaxed defect, by plane-wave PAW DFT, with no spin–orbit coupling. This method passed its lab check on elemental metals. The main method differed from the measured residual resistivities of 67 solutes and vacancies, in 12 elemental metals, by 30% on average, where our limit for passing is 35%. The 6 vacancies were off by a factor of 1.6 on average (5 too high), and the 12 solutes in cobalt by a factor of 1.6 on average (11 too low). The worst was a magnetic solute, too low by a factor of 4.9 in r²SCAN, but within a quarter in three other functionals. The main method differed from 6 less certain values, among them Ru's only two, by a factor of 2.3 on average. We found no measurement for Rh, Ir or a compound."], "members": [{"member": "CoSi: P as an extra atom that has pushed Si off its site", "note": "Its final runs have a smearing of 0.03 eV, in place of our usual 0.1, unless this note says otherwise. Defects add very much in this crystal, as they do in semimetals. The value is only the slope at vanishing concentration, with the pure, cold crystal's Fermi level. A whole at.% would shift and blur the bands, and may add far less, as it may at room temperature. The small cell's value is 33% higher, so the large one's may not have converged. A host atom has moved 2.61 Å from its site, so the method is less reliable for it. Its r²SCAN energy of formation is about 0.6 eV lower than in the small cell, and so may not have converged. In r²SCAN, PBEsol, RPBE and LAK the program warns that the defect's disturbance fills the supercell.", "r²SCAN": 3070.0, "PBEsol": 2370.0, "RPBE": 2330.0, "LAK": 3960.0}, {"member": "MoSi2: P between the sites", "note": "Defects add very much in this crystal, as they do in semimetals. The value is only the slope at vanishing concentration, with the pure, cold crystal's Fermi level. A whole at.% would shift and blur the bands, and may add far less, as it may at room temperature. The small cell's value is 17% higher, so the large one's may not have converged. Its r²SCAN energy of formation is about 0.6 eV lower than in the small cell, and so may not have converged. In r²SCAN, PBEsol, RPBE and LAK the program warns that the defect's disturbance fills the supercell.", "r²SCAN": 336.0, "PBEsol": 236.0, "RPBE": 272.0, "LAK": 496.0}, {"member": "RhSi: P as an extra atom that has pushed Si off its site", "note": "Defects add very much in this crystal, as they do in semimetals. The value is only the slope at vanishing concentration, with the pure, cold crystal's Fermi level. A whole at.% would shift and blur the bands, and may add far less, as it may at room temperature. A host atom has moved 3.32 Å from its site, so the method is less reliable for it. Its r²SCAN energy of formation is about 0.3 eV lower than in the small cell, and so may not have converged. Even the large cell's outer half moves by 0.04 Å (rms), where under 0.01 is usual, so the defect's resistivity and energy may depend on the cell. In r²SCAN the pair of the guest and the pushed atom is hardly bound, if at all, as its energy is +0.10 eV against two separate defects, P on the Si site and an extra Si atom. In r²SCAN, PBEsol, RPBE and LAK the program warns that the defect's disturbance fills the supercell.", "r²SCAN": 231.0, "PBEsol": 229.0, "RPBE": 240.0, "LAK": 244.0}, {"member": "TiSi: P between the sites", "note": "Defects add very much in this crystal, as they do in semimetals. The value is only the slope at vanishing concentration, with the pure, cold crystal's Fermi level. A whole at.% would shift and blur the bands, and may add far less, as it may at room temperature.", "r²SCAN": 108.0, "PBEsol": 101.0, "RPBE": 106.0, "LAK": 112.0}, {"member": "VSi2: P between the sites", "note": "Defects add very much in this crystal, as they do in semimetals. The value is only the slope at vanishing concentration, with the pure, cold crystal's Fermi level. A whole at.% would shift and blur the bands, and may add far less, as it may at room temperature.", "r²SCAN": 74.6, "PBEsol": 68.5, "RPBE": 70.6, "LAK": 76.6}, {"member": "WSi2: P begun between the sites, with a host atom displaced", "note": "Defects add very much in this crystal, as they do in semimetals. The value is only the slope at vanishing concentration, with the pure, cold crystal's Fermi level. A whole at.% would shift and blur the bands, and may add far less, as it may at room temperature. The small cell's value is 54% higher, so the large one's may not have converged. A host atom has moved 1.41 Å from its site, so the name says only how the defect began, and the method is less reliable for it. Its r²SCAN energy of formation is about 0.4 eV lower than in the small cell, and so may not have converged. In r²SCAN, PBEsol, RPBE and LAK the program warns that the defect's disturbance fills the supercell.", "r²SCAN": 84.2, "PBEsol": 69.0, "RPBE": 74.3, "LAK": 94.3}], "agreement": {"margin": 0.1, "all methods": {"on_each_member's_sign": {"agree": 6, "disagree": 0}, "on_each_pair's_order": {"agree": 15, "disagree": 0}}, "PBEsol against r²SCAN": {"on_each_member's_sign": {"agree": 6, "disagree": 0}, "on_each_pair's_order": {"agree": 15, "disagree": 0}, "mean_difference": -138.0, "mean_absolute_difference_as_percent_of_the_mean_size": 21.3, "mean_absolute_difference_in_changes_between_members_as_percent_of_their_mean_size": 23.8}, "RPBE against r²SCAN": {"on_each_member's_sign": {"agree": 6, "disagree": 0}, "on_each_pair's_order": {"agree": 15, "disagree": 0}, "mean_difference": -135.0, "mean_absolute_difference_as_percent_of_the_mean_size": 21.2, "mean_absolute_difference_in_changes_between_members_as_percent_of_their_mean_size": 24.8}, "LAK against r²SCAN": {"on_each_member's_sign": {"agree": 6, "disagree": 0}, "on_each_pair's_order": {"agree": 15, "disagree": 0}, "mean_difference": 180.0, "mean_absolute_difference_as_percent_of_the_mean_size": 27.6, "mean_absolute_difference_in_changes_between_members_as_percent_of_their_mean_size": 31.0}}}]}